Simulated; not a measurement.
{"title": "On bare MgO(100), one Mg atom takes 2 OiPr", "sort": "removal by an acid", "process": "A model of a step in thermal atomic layer etching. Materials and reagents are varied systematically, so this pair needn't be a known or workable etch.", "surface": "bare MgO(100). The reacting atom is one of the top Mg atoms, chosen for its low coordination. It starts with 5 O as neighbours.", "notation": "Each energy is that of its equation's right side less the left, so it's negative where energy is released. What isn't in square brackets is a gas. OiPr is isopropoxide.", "series": [{"series": "On oxides, a metal atom takes 2 OiPr", "what_changes": "the surface", "here": "bare MgO(100)"}, {"series": "On the (100) face of a rock-salt oxide, a metal atom takes 2 OiPr", "what_changes": "the compound", "here": "MgO"}, {"series": "On bare MgO(100), one Mg atom takes 2 of an anionic ligand", "what_changes": "the ligand", "here": "OiPr"}, {"series": "On bare MgO(100), one Mg atom takes one OiPr after another", "what_changes": "their number", "here": 2}, {"series": "On oxides, a metal atom takes as many OiPr as its valence", "what_changes": "the surface", "here": "bare MgO(100)"}], "method": {"slab": "The slab was cut from the bulk crystal, with 3 planes, of which the lowest is held. Its back is bare and relaxed. For this record DFT relaxed all but the 32 held atoms of the slab's 96 (Mg₄₈O₄₈), in a periodic cell of 11.87 by 11.87 Å at 90° (1.41 nm²) that is 25 Å high.", "dft": "Plane-wave PAW DFT in our DFT code, with a cutoff of 570 eV (around which the plane waves fade out), the Γ point alone, Gaussian smearing of 0.02 eV and a dipole correction. Each gas is one molecule in a box, at the same cutoff. Structures were converged on r²SCAN+rVV10's own forces, to 0.03 eV/Å unless a doubt says otherwise, by our optimiser, in which a learned potential only chooses the next point. Each energy is then a single point with a search for lower electronic states, magnetic ones included. The values in HSE06-D3(BJ), rev-vdW-DF2, RPBE and ωB97M-V are such single points on r²SCAN+rVV10's structures, and not those methods' own minima or saddles. RPBE has no dispersion term, so can put a state that dispersion binds, as it does a large adsorbed molecule, far too high.", "search": "Each changed surface was searched with the potential PET-MAD-S 1.6, learned from r²SCAN without spin, with D3(BJ) added, in 432 to 528 relaxations from random starts, short hot dynamics, ligands placed anew, hops of anions and hops of protons. Only forms in which every ligand is whole and bonded to the reacting atom, and no other metal atom has moved by over 1.6 Å, were counted. Those counts include a deeper search, from new starts and with more moves of anions, for the surface with 1 OiPr on its Mg atom and 1 H on its O atoms, the surface with 2 OiPr on its Mg atom and 2 H on its O atoms and the surface without its Mg atom and with 2 H in its place. The vacancy was also searched without the limit on moves, which gained 0.1 eV at most. Molecules' shapes and spins were searched with the learned potential OrbMol-v2. DFT relaxed the lowest one or few of each, and its own lowest is given. A lower form may exist.", "crystal": "The bulk crystal is MgO in the space group Fm-3m, relaxed in r²SCAN+rVV10, with a 8×8×8 mesh of k-points."}, "known_errors": ["This sort missed our check against whether acetylacetone etches oxide powders continuously, a little or not at all, which tests only an order. Over 9 cases, the energy of an atom's whole removal from one flat face in r²SCAN+rVV10 put 7 of 20 like pairs (35%) in the measured order, where the mark was 75% and chance gives 50%. So these energies alone don't tell which oxides an acid etches. No other acid was tested. Split afterwards, 4 of 6 pairs of one valence were right, but only 3 of the other 14. The likely reason is that these energies lack the entropy of the gas that is used up, and so favour a metal that takes more ligands.", "A search with twice the effort and another seed led DFT to a form of one of the changed surfaces over 0.1 eV lower in 11 of 46 repeated cases (by up to 1.33 eV). Those repeats were made without any deeper search. On halides, slabs with 1.5 to 2.1 times the atoms changed 12 cases' energies by 0.076 eV on average (2.1% of their mean size), and by at most 0.22. VASP, on the same structures and where it found the same total moments, changed 26 cases' energies by 0.035 eV on average (1.3% of their mean size), and by at most 0.18. A finer k-mesh changed 24 cases' energies by 0.007 eV on average (0.2% of their mean size), and by at most 0.08.", "With two or more ligands on the atom, one search alone can miss a far lower form. ", "Molecules and crystals passed our check of the changes between like cases, against measured or tabulated enthalpies, which include the vibrations that these energies lack. r²SCAN+rVV10's mean errors, with their shares of the enthalpies' mean size, were 0.17 eV (5%) for 19 sublimations of halides, 0.10 eV (9%) for 13 gaseous dimers and adducts, 0.31 eV (33%) for 9 gas reactions that each exchange two to four F for Cl (half of it from InF₃ alone) and 0.33 eV (35%) for 4 reactions that form gaseous acetylacetonates. In the first two groups its values mostly lie above the enthalpies. On r²SCAN+rVV10's structures the four shares were 4, 8, 50 and 52% in HSE06-D3(BJ); 11, 10, 39 and 46% in rev-vdW-DF2; 43, 42, 41 and 53% in RPBE; 4, 5, 35 and 24% in ωB97M-V.", "Energies are electronic ones, extrapolated to no smearing, with no zero-point, thermal or entropy terms and no spin–orbit coupling. They hold for this slab and coverage, and the slab's size wasn't varied for this case.", "These are differences between minima. No barrier was calculated, nor any decomposition of the ligands, and each gas is the one written molecule, though some would condense or form larger ones."], "values": [{"quantity": "energy to take up the last ligand from its acid", "definition": "[the surface with 1 OiPr on its Mg atom and 1 H on its O atoms] + iPrOH → [the surface with 2 OiPr on its Mg atom and 2 H on its O atoms]", "eV": {"r²SCAN+rVV10": -1.74, "HSE06-D3(BJ)": -1.85, "rev-vdW-DF2": -1.51, "RPBE": -0.58, "ωB97M-V": -1.65}, "agreement": "The 4 methods with dispersion agree on the sign, and span 0.34 eV, or 20% of r²SCAN+rVV10's value. RPBE, without dispersion, has the same sign as r²SCAN+rVV10."}, {"quantity": "energy for the atom to leave with its ligands", "definition": "[the surface with 2 OiPr on its Mg atom and 2 H on its O atoms] → [the surface without its Mg atom and with 2 H in its place] + Mg(OiPr)₂", "eV": {"r²SCAN+rVV10": 4.22, "HSE06-D3(BJ)": 4.65, "rev-vdW-DF2": 3.74, "RPBE": 2.22, "ωB97M-V": 4.11}, "agreement": "The 4 methods with dispersion agree on the sign, and span 0.91 eV, or 22% of r²SCAN+rVV10's value. RPBE, without dispersion, has the same sign as r²SCAN+rVV10."}, {"quantity": "energy of the whole removal from this site", "definition": "[the starting surface] + 2 iPrOH → [the surface without its Mg atom and with 2 H in its place] + Mg(OiPr)₂", "eV": {"r²SCAN+rVV10": 2.81, "HSE06-D3(BJ)": 3.07, "rev-vdW-DF2": 2.64, "RPBE": 2.59, "ωB97M-V": 2.82}, "agreement": "The 4 methods with dispersion agree on the sign, and span 0.43 eV, or 15% of r²SCAN+rVV10's value. RPBE, without dispersion, has the same sign as r²SCAN+rVV10."}, {"quantity": "energy of the whole removal from the bulk crystal", "definition": "[one Mg atom's share of the bulk crystal] + 2 iPrOH → Mg(OiPr)₂ + H₂O", "eV": {"r²SCAN+rVV10": 3.26, "HSE06-D3(BJ)": 3.43, "rev-vdW-DF2": 2.9, "RPBE": 2.37, "ωB97M-V": 3.2}, "agreement": "The 4 methods with dispersion agree on the sign, and span 0.53 eV, or 16% of r²SCAN+rVV10's value. RPBE, without dispersion, has the same sign as r²SCAN+rVV10."}], "notes": ["In the search for the surface with 1 OiPr on its Mg atom and 1 H on its O atoms, DFT met a form 1.14 eV lower in which a proton went back to a ligand or to a metal atom. That form was passed over, so the state may be metastable.", "In the search for the surface with 2 OiPr on its Mg atom and 2 H on its O atoms, the learned potential met a form 0.49 eV below its own lowest, in which a ligand was no longer bonded to the reacting atom, and which DFT didn't calculate. That form was passed over, so the state may be metastable."], "states": {"about": "All of these are r²SCAN+rVV10's, unless a key names another method. An atom's number is its place in the cell, and a bonded neighbour is any atom within about 1.3 times the sum of the covalent radii. A slab's gap and edges are those of the whole thin slab at its k-points, surface states and underside included, so they aren't the material's own. Where a molecule has no bound empty level, its LUMO is a state of its box. The dipole is the whole cell's, and is positive where its positive end is on top. Numbers differ from state to state. Positions are those of the reacting atom, its ligands and their bonded neighbours, or of the atoms around a vacancy, with the vacuum along +z.", "each": [{"state": "the starting surface", "formula": "Mg₄₈O₄₈", "bonded_neighbours_Å": {"Mg74": "O58 2.08, O90 2.10, O89 2.10, O85 2.10, O86 2.10"}, "bonds_that_tie_it_to_the_surface_Å": {"Mg74": [2.08, 2.1, 2.1, 2.1, 2.1]}, "bader_charges_e": {"Mg74": 1.74}, "gap_eV": {"r²SCAN+rVV10": 4.09, "HSE06-D3(BJ)": 4.89}, "band_edges_from_the_vacuum_eV": {"r²SCAN+rVV10": {"highest_filled": -5.45, "lowest_empty": -1.36}, "HSE06-D3(BJ)": {"highest_filled": -6.1, "lowest_empty": -1.22}}, "dipole_e_Å": 0.0, "positions_Å": "O58 5.91 2.96 8.12; Mg74 5.91 2.96 10.20; O85 4.43 1.48 10.24; O86 4.43 4.44 10.24; O89 7.40 1.48 10.24; O90 7.40 4.44 10.24"}, {"state": "the surface with 1 OiPr on its Mg atom and 1 H on its O atoms", "formula": "Mg₄₈C₃H₈O₄₉", "other_starts_relaxed_by_dft_lie_higher_by_eV": [0.04, 0.09], "bonded_neighbours_Å": {"Mg74": "O86 2.12, O85 2.14, O90 2.17, O89 2.19, O97 2.30, O58 2.37", "H108": "O81 0.97"}, "bonds_that_tie_it_to_the_surface_Å": {"Mg74": [2.12, 2.14, 2.17, 2.19, 2.37]}, "ligands'_bonds_to_metal_atoms_Å": ["OiPr: O97–Mg70 2.05, O97–Mg74 2.30"], "rise_from_its_starting_place_Å": 0.28, "bader_charges_e": {"Mg74": 1.76, "O97": -1.36, "sum over the ligands": -0.91}, "gap_eV": {"r²SCAN+rVV10": 3.05, "HSE06-D3(BJ)": 3.93}, "dipole_e_Å": -0.3}, {"state": "the surface with 2 OiPr on its Mg atom and 2 H on its O atoms", "formula": "Mg₄₈C₆H₁₆O₅₀", "other_starts_relaxed_by_dft_lie_higher_by_eV": [0.02, 0.06, 0.12], "bonded_neighbours_Å": {"Mg74": "O109 1.92, O97 1.95, O90 1.99, O86 1.99", "H108": "O85 0.99", "H120": "O89 1.00"}, "bonds_that_tie_it_to_the_surface_Å": {"Mg74": [1.99, 1.99]}, "ligands'_bonds_to_metal_atoms_Å": ["OiPr: O97–Mg74 1.95, O97–Mg75 2.04", "OiPr: O109–Mg74 1.92"], "rise_from_its_starting_place_Å": 1.17, "bader_charges_e": {"Mg74": 1.74, "O97": -1.39, "O109": -1.35, "sum over the ligands": -1.72}, "gap_eV": {"r²SCAN+rVV10": 3.88, "HSE06-D3(BJ)": 4.76}, "band_edges_from_the_vacuum_eV": {"r²SCAN+rVV10": {"highest_filled": -5.27, "lowest_empty": -1.39}, "HSE06-D3(BJ)": {"highest_filled": -6.02, "lowest_empty": -1.26}}, "dipole_e_Å": -0.04, "positions_Å": "Mg74 5.91 3.88 11.37; Mg75 5.94 6.14 10.33; O85 4.31 1.34 10.33; O86 4.33 4.44 10.29; O89 7.51 1.35 10.30; O90 7.48 4.46 10.29; O97 5.94 5.59 12.30; C98 4.99 6.09 13.19; C99 4.80 5.13 14.36; C100 5.40 7.48 13.68; H101 4.00 6.20 12.69; H102 5.75 4.99 14.89; H103 4.05 5.50 15.07; H104 4.47 4.15 14.00; H105 5.48 8.16 12.84; H106 4.67 7.89 14.39; H107 6.38 7.42 14.17; H108 4.78 1.64 11.15; O109 5.91 2.14 12.20; C110 6.18 1.63 13.49; C111 7.56 2.08 13.95; C112 6.06 0.11 13.47; H113 5.44 2.02 14.20; H114 8.33 1.68 13.28; H115 7.63 3.17 13.94; H116 7.79 1.73 14.96; H117 5.07 -0.19 13.11; H118 6.20 -0.33 14.46; H119 6.81 -0.33 12.80; H120 7.01 1.68 11.09"}, {"state": "iPrOH", "formula": "C₃H₈O", "bonded_neighbours_Å": {"H1": "O2 0.96"}, "bader_charges_e": {"H1": 0.55, "O2": -1.11}}, {"state": "the surface without its Mg atom and with 2 H in its place", "formula": "Mg₄₇H₂O₄₈", "other_starts_relaxed_by_dft_lie_higher_by_eV": [0.28], "bonded_neighbours_Å": {"H96": "O84 0.97", "H97": "O89 0.97", "O89": "H97 0.97, Mg78 2.12, Mg42 2.19, Mg74 2.20, Mg77 2.20", "O84": "H96 0.97, Mg69 2.12, Mg37 2.19, Mg70 2.20, Mg73 2.20", "O58": "Mg10 2.01, Mg42 2.04, Mg37 2.04, Mg38 2.06, Mg41 2.06", "O88": "Mg76 2.01, Mg73 2.05, Mg77 2.05, Mg41 2.10", "O85": "Mg71 2.01, Mg70 2.05, Mg74 2.05, Mg38 2.10"}, "gap_eV": {"r²SCAN+rVV10": 3.96, "HSE06-D3(BJ)": 4.78}, "dipole_e_Å": 0.04, "positions_Å": "O58 5.91 2.96 8.05; O84 4.41 1.46 10.28; O85 4.33 4.55 10.27; O88 7.50 1.37 10.27; O89 7.42 4.46 10.28; H96 5.07 2.12 10.54; H97 6.75 3.80 10.54"}, {"state": "Mg(OiPr)₂", "formula": "MgC₆H₁₄O₂", "bonded_neighbours_Å": {"Mg1": "O2 1.76, O13 1.76"}, "bader_charges_e": {"Mg1": 1.76, "O2": -1.46, "O13": -1.46}, "homo_lumo_gap_eV": {"r²SCAN+rVV10": 4.58, "HSE06-D3(BJ)": 5.29}, "positions_Å": "Mg1 10.47 9.49 9.03; O2 11.63 8.21 9.34; C3 12.65 7.31 9.64; C4 12.95 7.32 11.13; C5 13.89 7.64 8.82; H6 12.32 6.30 9.36; H7 12.05 7.08 11.70; H8 13.30 8.31 11.44; H9 13.72 6.59 11.39; H10 14.26 8.64 9.09; H11 13.66 7.63 7.76; H12 14.69 6.92 9.01; O13 9.31 10.78 8.72; C14 8.28 11.67 8.43; C15 7.11 11.45 9.39; C16 7.84 11.52 6.98; H17 8.65 12.70 8.57; H18 6.71 10.45 9.26; H19 7.44 11.57 10.42; H20 6.31 12.17 9.20; H21 8.68 11.67 6.31; H22 7.06 12.24 6.72; H23 7.44 10.51 6.81"}, {"state": "H₂O", "formula": "H₂O", "bonded_neighbours_Å": {"H1": "O2 0.96"}, "bader_charges_e": {"H1": 0.57, "O2": -1.14}}]}, "run_times": ["r²SCAN+rVV10 relaxation in our DFT code, with the learned potential PET-MAD choosing the steps, 13 runs (96 to 120 atoms): 30 to 365 s each on 16 vCPUs (AMD EPYC, Intel Xeon).", "r²SCAN+rVV10 single point in our DFT code, with a search for lower electronic states, 13 runs (96 to 120 atoms): 42 to 113 s each on 16 vCPUs (AMD EPYC, AMD EPYC 9755, Intel Xeon).", "search for low forms with the learned potential PET-MAD and D3(BJ), 8 runs (97 to 120 atoms): 1,243 to 3,631 s each on 16 vCPUs (AMD EPYC, Intel Xeon).", "search for low forms with the learned potential PET-MAD and D3(BJ) (96 atoms): 1,757 s on 32 vCPUs (AMD EPYC).", "rev-vdW-DF2 single point in our DFT code, with a search for lower electronic states, 5 runs (96 to 120 atoms): 24 to 370 s each on 16 vCPUs (AMD EPYC, Intel Xeon).", "RPBE single point in our DFT code, with a search for lower electronic states, 5 runs (96 to 120 atoms): 19 to 73 s each on 16 vCPUs (AMD EPYC, Intel Xeon).", "HSE06-D3(BJ) single point in our DFT code, with a search for lower electronic states, 3 runs (96 to 120 atoms): 13 to 18 s each on one H100.", "ωB97M-V single point in our DFT code, with a search for lower electronic states, 3 runs (96 to 97 atoms): 21 to 29 s each on one H200.", "ωB97M-V single point in our DFT code, with a search for lower electronic states, 2 runs (108 to 120 atoms): 25 to 27 s each on one H100.", "search for a molecule's low forms with the learned potential OrbMol-v2, 3 runs (3 to 23 atoms): 8 to 59 s each on 8 vCPUs (AMD EPYC).", "r²SCAN+rVV10 relaxation of a molecule in our DFT code, with the learned potential OrbMol-v2 choosing the steps, 3 runs (3 to 23 atoms): 14 to 56 s each on 16 vCPUs (AMD EPYC).", "r²SCAN+rVV10 single point of a molecule in our DFT code, with a search for lower electronic states, 2 runs (3 to 12 atoms): 32 to 40 s each on 8 vCPUs (AMD EPYC).", "rev-vdW-DF2 single point of a molecule in our DFT code, with a search for lower electronic states, 2 runs (3 to 12 atoms): 18 to 24 s each on 8 vCPUs (AMD EPYC).", "RPBE single point of a molecule in our DFT code, with a search for lower electronic states, 2 runs (3 to 12 atoms): 11 to 14 s each on 8 vCPUs (AMD EPYC).", "HSE06-D3(BJ) single point of a molecule in our DFT code, with a search for lower electronic states, 2 runs (3 to 12 atoms): 20 to 32 s each on 8 vCPUs (AMD EPYC).", "a run of our DFT code that needed more memory (12 atoms): 41 s on 8 vCPUs (AMD EPYC).", "ωB97M-V single point of a molecule in our DFT code, with a search for lower electronic states (12 atoms): 16 s on one H200.", "HSE06-D3(BJ) single point in our DFT code, with a search for lower electronic states, 2 runs (97 atoms): 15 to 19 s each on one H200.", "r²SCAN+rVV10 single point of a molecule in our DFT code, with a search for lower electronic states (23 atoms): 65 s on 16 vCPUs (Intel Xeon 6975P-C).", "rev-vdW-DF2 single point of a molecule in our DFT code, with a search for lower electronic states (23 atoms): 49 s on 16 vCPUs (Intel Xeon).", "RPBE single point of a molecule in our DFT code, with a search for lower electronic states (23 atoms): 46 s on 16 vCPUs (Intel Xeon).", "HSE06-D3(BJ) single point of a molecule in our DFT code, with a search for lower electronic states (23 atoms): 12 s on one H100.", "ωB97M-V single point of a molecule in our DFT code, with a search for lower electronic states (23 atoms): 20 s on one H100.", "ωB97M-V single point of a molecule in our DFT code, with a search for lower electronic states (3 atoms): 66 s on 8 vCPUs (AMD EPYC).", "r²SCAN+rVV10 single point of the bulk crystal in our DFT code, with a search for lower electronic states (2 atoms): 5 s on 16 vCPUs (AMD EPYC).", "rev-vdW-DF2 single point of the bulk crystal in our DFT code, with a search for lower electronic states (2 atoms): 4 s on 16 vCPUs (AMD EPYC).", "RPBE single point of the bulk crystal in our DFT code, with a search for lower electronic states (2 atoms): 4 s on 16 vCPUs (AMD EPYC).", "HSE06-D3(BJ) single point of the bulk crystal in our DFT code, with a search for lower electronic states (2 atoms): 14 s on one H200.", "ωB97M-V single point of the bulk crystal in our DFT code, with a search for lower electronic states (2 atoms): 16 s on one H100."]}